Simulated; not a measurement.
{"material": "amorphous In₃₆Zn₃₆Ge₂₈ oxide", "nominal_atomic_percent": {"Ge": 11.38, "In": 14.63, "O": 59.35, "Zn": 14.63}, "how_its_cells_were_made": "The learned potential PET-MAD-S 1.6 cooled 6 melts of about 96 atoms (starting temperature 3500 to 3900 K) at 76 to 86 K/ps, with its pressure corrected to DFT's, to 45% of their starting temperature, and then to 300 K in a few ps. VASP, in r²SCAN+rVV10 without spin, then relaxed each glass's atoms and volume at 0 K. Springs kept the hot anions from pairing. So fast a quench leaves more disorder than a real glass has, and the composition may really crystallise or unmix.", "cell": "Number 1 of 6. One cell's values scatter about the glass's.", "atoms_in_the_cell": {"Ge": 11, "In": 14, "O": 57, "Zn": 14}, "structure": {"method": "A learned potential's quench, last relaxed in r²SCAN+rVV10 by our DFT code.", "cubic_cell_side_angstrom": 10.57, "positions_angstrom": {"Ge": [[8.18, 0.05, 8.44], [7.69, 6.72, 7.56], [3.38, 4.16, 2.54], [7.33, 8.05, 2.64], [4.45, 9.49, 4.08], [7.62, 3.69, 5.72], [0.24, 5.48, 10.05], [3.14, 1.79, 7.63], [2.18, 8.85, 1.47], [1.95, 8.68, 6.22], [9.86, 0.54, 6.09]], "In": [[0.2, 3.14, 7.63], [5.74, 6.46, 5.09], [0.86, 2.63, 1.69], [8.74, 5.29, 2.65], [0.23, 3.72, 4.65], [2.25, 1.16, 4.37], [6.05, 5.7, 10.57], [8.6, 1.48, 2.51], [8.35, 3.18, 10.25], [2.64, 5.79, 5.55], [5.39, 4.26, 7.7], [10.23, 9.65, 3.43], [2.9, 7.12, 9.01], [5.04, 9.12, 7.42]], "O": [[1.24, 7.32, 5.35], [6.65, 9.68, 8.73], [9.73, 3.19, 2.91], [2.74, 3.4, 1.01], [6.78, 1.97, 1.7], [3.49, 0.12, 7.89], [4.34, 2.69, 8.6], [9.29, 7.12, 7.05], [7.59, 4.6, 1.12], [8.38, 10.07, 6.75], [7.6, 1.47, 9.29], [10.24, 5.72, 3.96], [2.72, 5.65, 3.32], [2.84, 9.74, 5.07], [7.19, 5.16, 6.76], [10.38, 7.14, 9.87], [9.26, 9.54, 9.44], [8.68, 7.35, 1.71], [9.77, 1.18, 7.79], [1.83, 2.39, 8.64], [4.53, 5.03, 5.92], [1.63, 10.0, 0.24], [1.76, 5.34, 9.21], [6.36, 9.53, 3.06], [6.32, 2.68, 6.3], [9.25, 3.46, 6.14], [5.51, 9.85, 5.53], [0.6, 1.75, 5.65], [1.51, 8.69, 7.96], [8.58, 8.44, 4.15], [6.94, 6.5, 3.44], [3.44, 7.61, 6.76], [0.97, 0.66, 2.79], [1.99, 3.16, 3.46], [6.48, 3.83, 9.49], [0.28, 9.66, 5.63], [6.09, 7.7, 1.1], [7.48, 6.73, 9.28], [8.83, 0.69, 4.54], [0.91, 8.25, 2.52], [9.9, 1.93, 0.48], [7.43, 4.03, 4.05], [4.87, 0.42, 0.15], [2.71, 7.33, 0.73], [0.24, 5.04, 1.19], [4.72, 5.17, 1.61], [6.44, 7.6, 6.71], [9.8, 4.3, 9.17], [4.27, 8.61, 9.33], [4.45, 7.67, 4.03], [4.67, 3.37, 3.43], [3.66, 9.33, 2.29], [4.41, 5.54, 9.14], [1.25, 4.46, 6.31], [9.04, 10.16, 1.77], [3.33, 2.17, 5.95], [4.38, 0.74, 3.7]], "Zn": [[4.29, 7.09, 2.1], [10.27, 10.56, 0.27], [8.67, 7.89, 10.47], [5.79, 9.18, 10.44], [9.84, 7.22, 5.17], [5.34, 0.66, 2.0], [6.24, 3.75, 2.39], [5.0, 2.22, 4.95], [7.39, 9.82, 5.04], [1.03, 6.31, 2.55], [3.23, 10.29, 9.77], [5.76, 1.85, 9.77], [3.1, 3.98, 9.75], [10.29, 8.29, 8.25]]}}, "density": {"method": "The volume that VASP's r²SCAN+rVV10 gave after the learned potential's quench.", "known_error": "It was 4% from the measured density (root mean square) in 45 oxide glasses and dense films.", "g_per_cm3": 5.95}, "thermal_conductivity": {"method": "Calculated by the harmonic theory of Allen and Feldman, in r²SCAN+rVV10 without spin, by our plane-wave PAW DFT code. That relaxed the cell's atoms again at its volume, to 0.003 eV/Å, and found its force constants by perturbation theory, at 500 eV and Γ. They were interpolated to 4×4×4 wavevectors, with the long-ranged forces of the Born charges. A mode's diffusivity sums its couplings to the others by the heat flux, and we gave that sum's delta function a Gaussian's standard deviation of 1 meV, which is four spacings of the lower half of the modes. The modes have Bose–Einstein statistics, and the structure is frozen at every temperature. Anharmonicity, the long free paths of sound waves, any electrons' heat and a film's interfaces are left out.", "known_error": "It usually reads low, and it failed its check on films. For about 55 bulk oxide glasses at room temperature, it gave a median 0.8 of the measured value, and 0.65 to 1.1 for eight in ten. About a quarter of those were measured as diffusivities, which we multiplied by our own heat capacities. For 19 oxide and nitride films the median was 0.8 too, but that range was 0.5 to 1.6, and it predicted the changes between one laboratory's films no better than assuming none. In–Zn and In–Ga–Zn oxides read 0.45 to 0.75, and no oxide of Hf or Zr could be checked. Other temperatures are nearly unchecked, and the cold values can be much lower still, as Si₃N₄'s was at 100 K.", "at_300_k_w_per_m_k": 0.767, "along_x_y_and_z_at_300_k_w_per_m_k": [0.815, 0.725, 0.762], "by_temperature_w_per_m_k": {"100 K": 0.449, "150 K": 0.581, "200 K": 0.668, "250 K": 0.727, "300 K": 0.767, "400 K": 0.816, "500 K": 0.843, "600 K": 0.859}}, "dielectric_response": {"method": "Perturbation theory in r²SCAN+rVV10 by our DFT code, on a shifted 2×2×2 mesh, with the ions' part from the harmonic modes at Γ. One soft mode can dominate that part in a cell.", "known_error": "These weren't themselves checked against measurements. In 356 oxide cells both constants were a median 2% above those of a method in VASP, whose static constant erred by about 25% against measured oxides. That one was 1.6 to 1.8 times too high for five of nine films with much La or Zr, and only 0.4 to 0.6 of the four highest measured constants, those of Nb₂O₅, SrTa₂O₆, LaLuO₃ and a bismuth borate.", "electronic_dielectric_constant": 4.0, "static_dielectric_constant": 13.9, "mean_born_charges_e": {"Ge": 3.54, "In": 3.28, "O": -2.03, "Zn": 2.2}}, "run_times": ["r²SCAN+rVV10 relaxation, perturbation theory with a field and Allen–Feldman sums in our DFT code (96 atoms): 554 s on 16 vCPUs (AMD EPYC)."]}